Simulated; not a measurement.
{"formula": "Y6C2AsS3", "space_group": "C2/m", "property": "electric field gradients and quadrupole couplings", "method": {"name": "r²SCAN", "program": "dft", "known_error": "In our tests on 74 crystals, 83 quadrupole couplings of various elements lay typically 10% from the measured ones, and within 25% four times in five, though small ones can be far off."}, "notes": ["The gradients are for atoms at rest. Vzz is the tensor's principal value of largest size. A coupling is the size of eQVzz/h, for the isotope's tabulated quadrupole moment Q (Stone, IAEA, INDC(NDS)-0833, 2021). A site's number counts its element's sites in the structure's order."], "caution": "Some of these results are doubtful; see the notes after them.", "values": {"sites": {"Y1": {"Vzz_1e21_V_per_m2": 0.9, "asymmetry": 0.26}, "Y2": {"Vzz_1e21_V_per_m2": 1.7, "asymmetry": 0.25}, "Y3": {"Vzz_1e21_V_per_m2": -0.49, "asymmetry": 0.9}, "C": {"Vzz_1e21_V_per_m2": -0.34, "asymmetry": 0.81}, "As": {"Vzz_1e21_V_per_m2": 1.54, "asymmetry": 0.37, "Vzz_axis": "at 50° to its shortest bond (to Y)", "isotope": "75As", "quadrupole_coupling_size_MHz": 11.6, "highest_NQR_line_MHz": 5.93}, "S1": {"Vzz_1e21_V_per_m2": 0.99, "asymmetry": 0.87, "isotope": "33S", "quadrupole_coupling_size_MHz": 1.67, "highest_NQR_line_MHz": 0.933}, "S2": {"Vzz_1e21_V_per_m2": 0.84, "asymmetry": 0.54, "isotope": "33S", "quadrupole_coupling_size_MHz": 1.41, "highest_NQR_line_MHz": 0.739}}}, "structure": {"cell": {"a": 16.885, "b": 3.82, "c": 7.826, "beta": 104.04}, "sites": [["Y", "4i", 0.1707, 0, 0.118], ["Y", "4i", 0.1767, 0, 0.564], ["Y", "4i", 0.4843, 0, 0.7386], ["C", "4i", 0.3305, 0, 0.6621], ["As", "2a", 0, 0, 0], ["S", "2c", 0, 0, 0.5], ["S", "4i", 0.3365, 0, 0.1675]], "relaxed_in": "r²SCAN", "starting_structure": "a calculated one from the Alexandria database"}, "ground_state": {"method": "r²SCAN", "program": "dft", "energy_above_hull_meV_per_atom": 34, "magnetic_order": "none"}, "notes_on_the_results": {"notes": ["By Löwdin's projections, As's p orbital along the axis of Vzz holds 1.35 electrons, and the two across it 1.35 each on average. These counts move charge from anions to cations, so they compare only between sites with like neighbours, and to about 0.03 electron. In our tests an imbalance of under 0.2 electron followed the gradient poorly.", "At Y1, Y2, Y3, C, S1 and S2, a coarser mesh of k-points may change the gradient by up to a quarter, or by 0.04 × 10²¹ V/m² where it is small.", "Where the asymmetry is near 1, Vzz's sign and axis say little."]}, "run_times": {"this_property": ["r²SCAN single point with electric field gradients, 2 runs (12 atoms): 10 s (392 k-points) and 21 s (864 k-points) on 16 vCPUs (AMD EPYC).", "r²SCAN single point (12 atoms, 392 k-points): 16 s on 16 vCPUs (AMD EPYC).", "Together these used 13 vCPU-minutes."]}}